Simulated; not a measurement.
{"formula": "Sr3Ti2O7", "space_group": "I4/mmm", "property": "lattice thermal conductivity", "of": {"temperature_K": 600}, "method": {"name": "the phonons' Boltzmann equation with three-phonon, four-phonon and isotope scattering, and wave-like tunnelling between branches, on forces from r²SCAN", "program": "The DFT code, phono3py 4.13 and FourPhonon 1.3, with our own scripts for the force constants", "known_error": "In our tests near 300 K, some in PBEsol, crystals that were too anharmonic for this method or had imaginary modes came out at 0.3 to 4 times the measured value."}, "notes": ["Wavevectors q are in the reciprocal axes of the conventional cell.", "The remaining notes are on the crystal's structure and ground state.", "The gap in r²SCAN is typically 20 to 30% too narrow, by our tests."], "caution": "Some of these results are doubtful; see the notes after them.", "values": {"conductivity_W_per_m_K": null}, "structure": {"cell": {"a": 3.903, "c": 20.343}, "sites": [["Sr", "2a", 0, 0, 0], ["Sr", "4e", 0, 0, 0.1843], ["Ti", "4e", 0, 0, 0.4024], ["O", "2b", 0, 0, 0.5], ["O", "4e", 0, 0, 0.3065], ["O", "8g", 0, 0.5, 0.0961]], "relaxed_in": "r²SCAN", "starting_structure": "a measured one from the Crystallography Open Database"}, "ground_state": {"method": "r²SCAN", "program": "dft", "energy_above_hull_meV_per_atom": 0, "magnetic_order": "none"}, "notes_on_the_results": {"notes": ["The conductivity isn't settled, since at 600 K the calculated widths of its phonons are on average 9.9% of their frequencies, and we trust this perturbation theory only up to 8%. The fitted force constants give no imaginary phonon.", "The solution itself came to 2.76 W/(m K), as a mean over directions. That and the figures below may be far off, and count as no values. In our tests, crystals that were too anharmonic mostly came out at 0.4 to 0.9 times their measured conductivities, but CuI at 4 times. The force constants were fitted to the forces in 76 randomly displaced supercells, with Born charges found by perturbation theory with r²SCAN.", "By direction, the solution came to 3.20 W/(m K) in the plane of a and b, and 1.87 along c.", "The heat capacity is 3.03 MJ/(m³ K). In displacements as large as classical thermal motion's, the cubic forces are 18% of the harmonic ones. The strongest bonds set that figure, which says little of a loosely held atom. Over all the modes, most of which carry little heat, the phonons' widths are on average 9.9% of their frequencies. Four-phonon collisions make 24% of the scattering of those that carry the heat.", "Half of the heat is carried by phonons below 180 cm⁻¹, and nine tenths below 382, in a spectrum that reaches 821. Half is carried by free paths of over 1.1 nm, in modes that hold 5.6% of the heat capacity. Half is carried by phonons that are faster than 3.8 km/s, and half by those that live longer than 0.31 ps. These medians follow whichever modes still carry the heat, so more scattering can raise them.", "By frequency, in steps of 50 cm⁻¹ from zero, the shares of the heat are 21, 17, 7, 9, 10, 8, 11, 9 and 4%, with 4% above 450. By branch, counted from the lowest at each wavevector, the first 6 carry 14, 13, 10, 1, 2 and 0%, and the other 30 together 59%.", "These are the 8 modes with the largest shares of the heat on this mesh of 726 wavevectors, each with its number of equivalent wavevectors, its frequency, speed and lifetime, and their joint share: branch 1 at q = (1/11, 0, 0), ×4, 31 cm⁻¹, 4.0 km/s, 15 ps, 4.3%; branch 3 at q = (0, 0, 1/3), ×2, 40 cm⁻¹, 7.3 km/s, 9.9 ps, 2.8%; branch 3 at q = (1/11, 0, 1/3), ×8, 68 cm⁻¹, 6.7 km/s, 2.1 ps, 2.7%; branch 2 at q = (1/11, 0, 1/3), ×8, 39 cm⁻¹, 3.7 km/s, 6.5 ps, 2.5%; branch 2 at q = (1/11, 0, 0), ×4, 33 cm⁻¹, 3.9 km/s, 8.0 ps, 2.2%; branch 3 at q = (1/11, 0, 0), ×4, 56 cm⁻¹, 6.8 km/s, 2.6 ps, 2.2%; branch 2 at q = (0, 0, 1/3), ×2, 22 cm⁻¹, 3.8 km/s, 28 ps, 2.1%; branch 1 at q = (0, 0, 1/3), ×2, 22 cm⁻¹, 3.8 km/s, 28 ps, 2.1%. The modes nearest Γ also stand for the longer waves that the mesh misses, so their shares, and those of the lowest frequencies, depend on the mesh. The four-phonon rates are sampled at random, so the lifetime and share of a mode that is scattered mostly that way can be far off.", "It would be 24% higher without four-phonon scattering, the same with one isotope of each element, and 1% lower by relaxation times, which treat every collision as resisting the flow. Tunnelling between modes gives 37% of it, or 1.0 W/(m K), which is left out of the shares of the heat above. Tunnelling isn't calculated again for any figure in grains, with one isotope or without four-phonon scattering. Our own correction for the longest sound waves, which phono3py's mesh samples poorly, gives 6% of the conductivity. In grains of 100 nm, whose walls scatter every phonon, it is 2.58 W/(m K), or 93% as much.", "At 600 K its phonons are strongly damped. Heat then also shifts their frequencies, which is left out, and can change the value by a third or more.", "A separate calculation of its harmonic spectrum, by frozen waves, found no imaginary mode at its own wavevectors."]}, "run_times": {"this_property": ["Drawing of randomly displaced supercells: 1 s on 4 vCPUs (AMD EPYC).", "r²SCAN single point, 44 runs: from 15 s (36 atoms, 12 k-points) to 48 s (48 atoms, 2×2×2 k-mesh) on 4 vCPUs, summing to 18 min.", "r²SCAN single point, 36 runs: from 11 s (48 atoms, 12 k-points) to 23 s (60 atoms, 8 k-points) on 16 vCPUs, summing to 8.9 min.", "r²SCAN DFPT permittivity and Born charges with their ground state (12 atoms, 100 k-points, 240-point k-mesh for the field's response in a reduced basis): 89 s on 16 vCPUs (AMD EPYC).", "phono3py and FourPhonon, phonon Boltzmann transport with three-phonon scattering and randomly sampled four-phonon processes, after a fit of force constants to given forces (12 atoms, 726 three-phonon q-points): 3.7 min on 16 vCPUs (Intel Xeon).", "Together these used 5.0 vCPU-hours."]}}